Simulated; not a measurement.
{"formula": "Ce3MnAlS7", "space_group": "P6_3", "property": "a calculation that gave no result", "of": {"calculation": "magnetocrystalline anisotropy", "settings": {"functional": "r2SCAN", "self-consistent": false}}, "method": {"name": "magnetocrystalline anisotropy, for the crystal as relaxed in r²SCAN", "program": "dft"}, "notes": ["The remaining notes are on the crystal's structure and ground state.", "r²SCAN leaves the 4f electron of trivalent Ce at the Fermi level, which can make an insulator a metal. A partly filled 4f shell has several states in r²SCAN, and a calculation can end in one that is up to 0.1 eV per atom above the lowest.", "r²SCAN can choose the wrong magnetic order, or give one to a crystal that really has none."], "caution": "The crystal's structure or ground state is in some doubt; see the notes after the results.", "structure": {"cell": {"a": 10.122, "c": 6.081}, "sites": [["Ce", "6c", 0.1423, 0.3756, 0], ["Mn", "2a", 0, 0, 0.2905], ["Al", "2b", "1/3", "2/3", 0.4198], ["S", "2b", "1/3", "2/3", 0.7852], ["S", "6c", 0.0911, 0.2353, 0.5498], ["S", "6c", 0.1003, 0.5808, 0.2728]], "relaxed_in": "r²SCAN", "starting_structure": "a calculated one from the Open Quantum Materials Database"}, "ground_state": {"method": "r²SCAN", "program": "dft", "energy_above_hull_meV_per_atom": 0, "magnetic_order": "antiferromagnetic"}, "notes_on_the_results": {"notes": ["The anisotropy is not settled, since the spins' response to spin–orbit coupling comes out unstable. An unstable response may be the method's fault, or the calculated collinear order may be no minimum.", "The remaining notes are on the crystal's structure and ground state.", "Beside the open 4f shell of trivalent Ce, the gap in r²SCAN usually opens at the 4f levels, and one of this size was typically a third of HSE06's in our tests."]}, "run_times": {"this_calculation": ["r²SCAN single point with force-theorem magnetic anisotropy, stopped by an error, 3 runs (24 atoms, 45 k-points, spin-polarised): 7.4 to 9.5 min each on 16 vCPUs (Intel Xeon), summing to 26 min."]}}